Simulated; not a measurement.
{"material": "P6₄22 TaSi₂(10-11) on I4/m Ti₄O₅(100)", "family": "joints between two conductors", "design": {"substrate": "Ti4O5", "film": "TaSi2", "fit": 1}, "method": "One abrupt interface between two stoichiometric slabs in vacuum, at 0 K, with the film strained to the substrate. Indices are on the axes of each space group's standard setting. Each crystal was relaxed beforehand in r²SCAN+rVV10 in VASP. The learned potential PET-MAD ranked its faces and endings, and with D3 chose the arrangement, and but for magnetic metals and some other magnets set the film's thinning and inner displacements and each slab's far face, which DFT holds as they are. r²SCAN+rVV10 in our DFT code (PAW, 480 eV, dipole correction) relaxed up to 6 Å on each side of the interface, and the same atoms of each slab alone, for up to three pairs of endings. The values are those of the pair with the highest work of separation less the cost of its two cuts, which is the potential's less what the bare slabs gain in DFT.", "check_against_measurements": {"summary": "The works were compared with published values for 30 pairs. The 6 pairs of solid elements, whose values rest on estimated surface energies, were 0.27 J/m² off (root mean square), but the 24 of a metal on a carbide, nitride or boride, mostly measured as liquid drops and then raised by 28% (the median by which the solid metals' calculated surface energies exceed their liquids' measured surface tensions), were 1.3 J/m² too high on average, and their differences hardly beat predicting none (1.15 against 1.26 J/m²). The work functions of 41 faces, nearly all of elements, were 0.31 eV off, and 0.11 eV too low on average. Works between other compounds, and the distance, are unchecked. About a fifth of the library was added after this comparison: most of its magnets, ordered alloys and semimetals, every crystal of over 24 atoms, and those with Pr, Nd or a noble gas.", "properties": {"work of separation": {"bar": "missed, with an error in a change of 1.18 J/m², against a bar of 0.45 and 1.44 for predicting no change", "least_change_taken_as_resolved": "1.45 J/m²"}, "contact potential": {"bar": "missed, with an error in a change of 0.41 eV, against a bar of 0.30 and 0.82 for predicting no change", "least_change_taken_as_resolved": "0.45 eV"}}}, "warnings": ["Nothing tests how far the two crystals would react in time, or whether this interface could be grown. Other faces, endings or oxygen contents can give very different values."], "substrate": {"formula": "Ti4O5", "space_group": "I4/m", "lattice_lengths_A": [6.59, 6.59, 4.143], "face": "(100)", "cells_in_the_ending": 1, "outer_planes_before_relaxing": "TiO, TiO at 0.7 Å, TiO at 1.4 Å, TiO at 2.0 Å", "on_the_relaxed_bare_face": "each element's outermost atom lies at a depth of 0.0 Å for O and 0.4 Å for Ti", "bare_work_function_eV": 2.83}, "film": {"formula": "TaSi2", "space_group": "P6_422", "lattice_lengths_A": [4.767, 4.767, 6.553], "face": "(10-11)", "cells_in_the_ending": 1, "outer_planes_before_relaxing": "Si, TaSi at 0.5 Å, Ta at 1.1 Å, TaSi at 1.7 Å", "on_the_relaxed_bare_face": "each element's outermost atom lies at a depth of 0.0 Å for Si and 0.6 Å for Ta", "note": "The lattice lengths are the unstrained crystal's, and the bare levels the strained film's.", "bare_work_function_eV": 4.61}, "fit": "3 cells of TaSi₂(10-11) on 4 of Ti₄O₅(100), with [11-2-3] along [001], in 109.2 Å² and 252 atoms; the film is strained by +2.3% and −3.6% in the plane and +0.2% along its normal", "values": {"work_of_separation_J_per_m2": 2.53, "shortest_distance_across_A": 1.85, "contact_potential_eV": 1.78}, "standard_errors": {"contact_potential_eV": 0.23, "shortest_distance_across_A": 0.02}, "definitions": {"work_of_separation_J_per_m2": "The energy to part the interface into two relaxed slabs, with the film still strained.", "shortest_distance_across_A": "The shortest distance between an atom of the substrate and one of the film.", "contact_potential_eV": "The film's work function less the substrate's, on the bare faces that join.", "standard_errors": "Rough allowances for tied endings, a field in a slab, charge in r²SCAN's bands or a semimetal's gap on the k-mesh. They aren't statistical, and leave out the method's own error."}, "search": ["the learned potential PET-MAD, with D3's dispersion, relaxed 126 placings of 9 pairs of endings, and has a work of separation of 2.75 J/m² for this one", "Ti₄O₅ ends, before relaxing and in one cell of its face, in TiO, TiO at 0.7 Å, TiO at 1.4 Å, TiO at 2.0 Å", "TaSi₂ ends, before relaxing and in one cell of its face, in Si, TaSi at 0.5 Å, Ta at 1.1 Å, TaSi at 1.7 Å", "TaSi₂ is chiral, and the search may have laid it in either hand"], "other_endings": ["in the same DFT with TaSi₂ ending in Si₂, Si at 0.7 Å, TaSi at 1.2 Å, Ta at 1.8 Å, which ranks 0.03 J/m² behind: contact potential +2.25 eV and work of separation 2.52 J/m², with a bare work function of 5.08 eV for TaSi₂ and Si–O nearest across (its joined cell's furthest atom, of Si, moved 2.33 Å; less sure, for a rearranged joined cell and a rearranged bare slab)", "in the same DFT with TaSi₂ ending in Si, Si at 0.7 Å, TaSi at 1.2 Å, Ta at 1.8 Å (the cut goes through a plane of Si₂, and leaves it partly filled, with Si), which ranks 0.21 J/m² behind: contact potential +1.88 eV and work of separation 2.21 J/m², with a bare work function of 4.71 eV for TaSi₂ and Si–O nearest across (its joined cell's furthest atom, of Ti, moved 0.99 Å)", "another pair of endings ties with the first, in this ranking or in the potential's alone, so its values could have come first"], "bonding": "shortest distance across 1.85 Å (Si–O, the film's atom first); contacts within 1.17 times their covalent radii and 0.7 Å of both atoms' shortest: Si–O 0.9 per nm² at 1.85 Å, Ta–O 1.8 per nm² at 2.11–2.21 Å, Si–Ti 10.1 per nm² at 2.42–2.80 Å, Ta–Ti 8.2 per nm² at 2.74–3.35 Å", "structure": {"cell_A": [[-8.287, 0.0, 0.0], [-4.143, -13.181, 0.0], [0.0, 0.0, 40.32]], "symbols": "O O Ti O Ti Ti O Ti O O O Ti O Ti Ti O Ti O O O Ti O Ti Ti O Ti O O O Ti O Ti Ti O Ti O O O Ti O Ti Ti O Ti O O O Ti O Ti Ti O Ti O O O Ti O Ti Ti O Ti O O O Ti O Ti Ti O Ti O O O Ti O Ti Ti O Ti O O O Ti O Ti Ti O Ti O O O Ti O Ti Ti O Ti O O O Ti O Ti Ti O Ti O O O Ti O Ti Ti O Ti O O O Ti O Ti Ti O Ti O O O Ti O Ti Ti O Ti O O O Ti O Ti Ti O Ti O Si Si Si Si Ta Ta Ta Si Si Si Si Si Si Ta Ta Ta Si Si Si Si Si Si Ta Ta Ta Si Si Si Si Si Si Ta Ta Ta Si Si Si Si Si Si Ta Ta Ta Si Si Si Si Si Si Ta Ta Ta Si Si Si Si Si Si Ta Ta Ta Si Si Si Si Si Si Ta Ta Ta Si Si Si Si Si Si Ta Ta Ta Si Si Si Si Si Si Ta Ta Ta Si Si Si Si Si Si Ta Ta Ta Si Si Si Si Si Si Ta Ta Ta Si Si", "substrate_atoms": 144, "positions_from_the_learned_potential_A": [[-8.3, -6.79, 6.75], [-6.22, -2.15, 7.18], [-4.15, -1.95, 7.35], [-8.29, -3.96, 7.69], [-6.22, -3.96, 8.04], [-4.15, -5.86, 8.29], [-6.22, -5.96, 8.58], [-6.22, -1.45, 9.19], [-8.29, -1.27, 9.18], [-6.22, -3.34, 9.83], [-8.29, -5.36, 10.4], [-6.22, -5.2, 10.57], [-6.21, -0.58, 11.16], [-8.28, -0.72, 11.24], [-6.22, -2.58, 11.68], [-8.29, -2.7, 11.87], [-8.29, -4.72, 12.41], [-6.21, -4.55, 12.52], [-8.29, -6.59, 13.12], [-6.21, -2.04, 13.72], [-4.15, -1.84, 13.8], [-8.36, -3.86, 14.37], [-6.31, -4.02, 14.53], [-4.04, -5.85, 15.03], [-6.14, -6.0, 15.11], [-6.28, -1.38, 15.65], [-8.33, -1.18, 15.76], [-6.31, -3.26, 16.37], [-8.36, -5.3, 16.99], [-6.26, -5.19, 17.07], [-6.21, -0.55, 17.58], [-8.24, -0.61, 18.09], [-6.26, -2.55, 18.24], [-8.49, -2.54, 18.17], [-8.46, -4.34, 18.75], [-6.44, -4.47, 18.97], [-4.15, -6.79, 6.75], [-2.08, -2.15, 7.18], [-8.29, -1.95, 7.35], [-4.15, -3.96, 7.69], [-2.07, -3.96, 8.04], [-8.29, -5.86, 8.29], [-2.08, -5.96, 8.58], [-2.08, -1.45, 9.19], [-4.15, -1.27, 9.18], [-2.07, -3.34, 9.83], [-4.14, -5.36, 10.4], [-2.07, -5.2, 10.57], [-2.07, -0.58, 11.16], [-4.14, -0.72, 11.24], [-2.07, -2.58, 11.68], [-4.14, -2.7, 11.87], [-4.14, -4.72, 12.41], [-2.07, -4.55, 12.52], [-4.14, -6.59, 13.12], [-2.07, -2.04, 13.72], [-8.27, -1.85, 13.8], [-4.21, -3.88, 14.37], [-2.17, -4.05, 14.52], [-8.19, -5.83, 14.98], [-1.98, -6.02, 15.02], [-2.09, -1.45, 15.7], [-4.18, -1.19, 15.79], [-2.16, -3.23, 16.33], [-4.21, -5.33, 17.11], [-2.18, -5.1, 16.91], [-2.03, -0.59, 17.55], [-4.16, -0.59, 17.86], [-2.24, -2.14, 18.92], [-4.24, -2.51, 18.32], [-4.38, -4.36, 18.93], [-2.25, -4.22, 18.8], [-4.15, -0.2, 6.75], [-6.22, -8.74, 7.18], [-4.15, -8.54, 7.35], [-8.29, -10.55, 7.69], [-6.22, -10.55, 8.04], [-4.15, -12.45, 8.29], [-6.22, -12.56, 8.58], [-6.22, -8.04, 9.19], [-8.29, -7.86, 9.18], [-6.22, -9.93, 9.83], [-8.29, -11.95, 10.4], [-6.22, -11.79, 10.57], [-6.21, -7.17, 11.16], [-8.28, -7.31, 11.24], [-6.22, -9.17, 11.68], [-8.29, -9.29, 11.87], [-8.29, -11.31, 12.41], [-6.21, -11.14, 12.52], [-4.14, 0.0, 13.12], [-6.21, -8.63, 13.72], [-4.15, -8.44, 13.82], [-8.22, -10.45, 14.37], [-6.11, -10.61, 14.56], [-4.23, -12.41, 15.04], [-6.29, -12.63, 15.05], [-6.07, -8.01, 15.68], [-8.19, -7.78, 15.77], [-6.07, -9.77, 16.41], [-8.17, -11.82, 17.1], [-6.09, -11.67, 16.89], [-6.14, -7.22, 17.65], [-8.29, -7.26, 17.86], [-6.15, -9.05, 18.63], [-8.12, -9.22, 18.18], [-8.0, -11.03, 19.15], [-6.0, -10.99, 18.77], [-8.3, -0.2, 6.75], [-10.36, -8.74, 7.18], [-8.29, -8.54, 7.35], [-4.15, -10.55, 7.69], [-10.36, -10.55, 8.04], [-8.29, -12.45, 8.29], [-10.36, -12.56, 8.58], [-10.36, -8.04, 9.19], [-4.15, -7.86, 9.18], [-10.36, -9.93, 9.83], [-4.14, -11.95, 10.4], [-10.36, -11.79, 10.57], [-10.35, -7.17, 11.16], [-4.14, -7.31, 11.24], [-10.36, -9.17, 11.68], [-4.14, -9.29, 11.87], [-4.14, -11.31, 12.41], [-10.36, -11.14, 12.52], [-8.29, 0.0, 13.12], [-10.36, -8.63, 13.72], [-8.29, -8.44, 13.81], [-4.07, -10.46, 14.36], [-10.27, -10.61, 14.57], [-8.37, -12.4, 15.05], [-10.44, -12.62, 15.01], [-10.32, -7.93, 15.73], [-4.06, -7.8, 15.78], [-10.32, -9.78, 16.42], [-4.06, -11.9, 17.15], [-10.25, -11.73, 16.89], [-10.42, -7.12, 17.68], [-4.15, -7.1, 18.36], [-10.14, -9.04, 18.35], [-3.98, -9.11, 18.61], [-4.04, -11.14, 19.24], [-10.23, -11.06, 18.8], [-5.95, -8.16, 33.48], [-3.51, -8.18, 33.57], [-8.1, -6.37, 32.9], [-3.11, -6.41, 32.16], [-7.01, -10.23, 32.3], [-9.63, -8.26, 31.84], [-4.59, -8.49, 31.09], [-7.11, -7.78, 31.15], [-9.55, -5.86, 30.71], [-8.49, -9.83, 30.06], [-4.63, -6.13, 29.94], [-2.76, -7.8, 29.4], [-5.97, -8.03, 28.85], [-8.53, -7.36, 28.85], [-4.15, -9.8, 28.28], [-7.41, -10.05, 27.7], [-9.93, -9.3, 27.67], [-4.15, -7.4, 27.17], [-9.95, -6.99, 26.57], [-7.46, -7.69, 26.48], [-5.62, -9.38, 25.9], [-8.8, -9.59, 25.4], [-3.05, -8.94, 25.37], [-5.6, -6.97, 24.79], [-8.84, -7.25, 24.19], [-3.09, -6.51, 24.21], [-6.98, -8.96, 23.67], [-4.51, -8.56, 23.13], [-10.3, -9.28, 22.98], [-7.06, -6.51, 22.39], [-10.26, -6.83, 21.9], [-4.45, -6.13, 21.91], [-8.42, -8.61, 21.24], [-3.56, -8.77, 20.76], [-5.98, -7.94, 20.82], [-8.54, -6.26, 20.28], [-4.57, -3.76, 33.48], [-2.13, -3.79, 33.57], [-6.72, -1.98, 32.9], [-1.73, -2.01, 32.16], [-5.63, -5.84, 32.3], [-8.25, -3.87, 31.84], [-3.21, -4.1, 31.09], [-5.73, -3.39, 31.15], [-8.17, -1.46, 30.71], [-7.11, -5.44, 30.06], [-3.25, -1.74, 29.94], [-1.38, -3.41, 29.4], [-4.58, -3.64, 28.85], [-7.15, -2.97, 28.85], [-2.77, -5.41, 28.28], [-6.03, -5.66, 27.7], [-8.55, -4.9, 27.67], [-2.77, -3.01, 27.17], [-8.57, -2.6, 26.57], [-6.08, -3.29, 26.48], [-4.24, -4.98, 25.9], [-7.41, -5.22, 25.41], [-1.66, -4.56, 25.4], [-4.22, -2.58, 24.84], [-7.46, -2.86, 24.21], [-1.68, -2.08, 24.26], [-5.59, -4.58, 23.7], [-3.06, -4.22, 23.23], [-8.86, -4.88, 23.0], [-5.69, -2.08, 22.51], [-8.86, -2.46, 21.85], [-3.05, -1.77, 22.05], [-6.98, -4.17, 21.18], [-2.09, -4.44, 20.87], [-4.49, -3.65, 21.25], [-7.1, -1.57, 20.39], [-7.33, -12.55, 33.48], [-4.89, -12.58, 33.57], [-9.48, -10.77, 32.9], [-4.49, -10.8, 32.16], [-4.25, -1.44, 32.3], [-11.01, -12.66, 31.84], [-5.97, -12.89, 31.09], [-8.49, -12.18, 31.15], [-10.93, -10.25, 30.71], [-5.73, -1.05, 30.06], [-6.01, -10.53, 29.94], [-4.14, -12.2, 29.4], [-7.35, -12.43, 28.85], [-9.91, -11.76, 28.85], [-1.39, -1.01, 28.28], [-4.65, -1.27, 27.7], [-7.17, -0.51, 27.67], [-5.53, -11.79, 27.17], [-11.33, -11.39, 26.57], [-8.85, -12.08, 26.48], [-2.86, -0.59, 25.9], [-6.04, -0.82, 25.42], [-0.3, -0.13, 25.39], [-7.0, -11.36, 24.81], [-10.26, -11.63, 24.2], [-4.51, -10.86, 24.21], [-4.22, -0.18, 23.72], [-5.94, -12.92, 23.12], [-7.59, -0.49, 23.04], [-8.38, -10.97, 22.46], [-11.76, -11.25, 21.95], [-5.9, -10.48, 21.87], [-9.77, -12.95, 21.41], [-0.74, -0.04, 20.84], [-3.32, -0.08, 20.23], [-10.01, -10.53, 20.54]], "relaxed_positions_A": [[-8.3, -6.79, 6.75], [-6.22, -2.15, 7.18], [-4.15, -1.95, 7.35], [-8.29, -3.96, 7.69], [-6.22, -3.96, 8.04], [-4.15, -5.86, 8.29], [-6.22, -5.96, 8.58], [-6.22, -1.45, 9.19], [-8.29, -1.27, 9.18], [-6.22, -3.34, 9.83], [-8.29, -5.36, 10.4], [-6.22, -5.2, 10.57], [-6.21, -0.58, 11.16], [-8.28, -0.72, 11.24], [-6.22, -2.58, 11.68], [-8.29, -2.7, 11.87], [-8.29, -4.72, 12.41], [-6.21, -4.55, 12.52], [-8.29, -6.59, 13.12], [-6.21, -2.04, 13.72], [-4.14, -1.84, 13.77], [-8.3, -3.87, 14.33], [-6.22, -4.02, 14.58], [-4.16, -5.83, 15.06], [-6.21, -6.08, 14.99], [-6.22, -1.41, 15.67], [-8.28, -1.19, 15.72], [-6.24, -3.19, 16.43], [-8.32, -5.38, 17.1], [-6.26, -5.13, 16.84], [-6.22, -0.58, 17.61], [-8.25, -0.61, 18.23], [-6.2, -2.53, 18.51], [-8.47, -2.52, 18.25], [-8.35, -4.33, 18.89], [-6.32, -4.54, 18.71], [-4.15, -6.79, 6.75], [-2.08, -2.15, 7.18], [-8.29, -1.95, 7.35], [-4.15, -3.96, 7.69], [-2.07, -3.96, 8.04], [-8.29, -5.86, 8.29], [-2.08, -5.96, 8.58], [-2.08, -1.45, 9.19], [-4.15, -1.27, 9.18], [-2.07, -3.34, 9.83], [-4.14, -5.36, 10.4], [-2.07, -5.2, 10.57], [-2.07, -0.58, 11.16], [-4.14, -0.72, 11.24], [-2.07, -2.58, 11.68], [-4.14, -2.7, 11.87], [-4.14, -4.72, 12.41], [-2.07, -4.55, 12.52], [-4.14, -6.59, 13.12], [-2.07, -2.04, 13.72], [-8.29, -1.84, 13.74], [-4.15, -3.87, 14.33], [-2.09, -4.02, 14.58], [-8.27, -5.83, 15.04], [-2.07, -6.04, 15.07], [-2.04, -1.45, 15.7], [-4.13, -1.16, 15.78], [-2.1, -3.21, 16.39], [-4.17, -5.37, 17.1], [-2.11, -5.05, 16.92], [-2.04, -0.62, 17.58], [-4.16, -0.59, 17.94], [-2.19, -2.13, 19.01], [-4.12, -2.5, 18.29], [-4.3, -4.33, 18.89], [-2.18, -4.19, 18.86], [-4.15, -0.2, 6.75], [-6.22, -8.74, 7.18], [-4.15, -8.54, 7.35], [-8.29, -10.55, 7.69], [-6.22, -10.55, 8.04], [-4.15, -12.45, 8.29], [-6.22, -12.56, 8.58], [-6.22, -8.04, 9.19], [-8.29, -7.86, 9.18], [-6.22, -9.93, 9.83], [-8.29, -11.95, 10.4], [-6.22, -11.79, 10.57], [-6.21, -7.17, 11.16], [-8.28, -7.31, 11.24], [-6.22, -9.17, 11.68], [-8.29, -9.29, 11.87], [-8.29, -11.31, 12.41], [-6.21, -11.14, 12.52], [-4.14, 0.0, 13.12], [-6.21, -8.63, 13.72], [-4.15, -8.44, 13.75], [-8.28, -10.46, 14.34], [-6.2, -10.6, 14.58], [-4.14, -12.41, 15.08], [-6.21, -12.65, 15.04], [-6.19, -8.03, 15.69], [-8.28, -7.77, 15.79], [-6.12, -9.78, 16.43], [-8.27, -11.88, 17.12], [-6.16, -11.67, 16.89], [-6.16, -7.24, 17.64], [-8.3, -7.26, 18.06], [-6.23, -9.03, 18.75], [-8.18, -9.23, 18.19], [-8.14, -11.02, 19.14], [-6.13, -10.98, 18.75], [-8.3, -0.2, 6.75], [-10.36, -8.74, 7.18], [-8.29, -8.54, 7.35], [-4.15, -10.55, 7.69], [-10.36, -10.55, 8.04], [-8.29, -12.45, 8.29], [-10.36, -12.56, 8.58], [-10.36, -8.04, 9.19], [-4.15, -7.86, 9.18], [-10.36, -9.93, 9.83], [-4.14, -11.95, 10.4], [-10.36, -11.79, 10.57], [-10.35, -7.17, 11.16], [-4.14, -7.31, 11.24], [-10.36, -9.17, 11.68], [-4.14, -9.29, 11.87], [-4.14, -11.31, 12.41], [-10.36, -11.14, 12.52], [-8.29, 0.0, 13.12], [-10.36, -8.63, 13.72], [-8.29, -8.44, 13.78], [-4.13, -10.46, 14.32], [-10.36, -10.59, 14.62], [-8.27, -12.39, 15.07], [-10.34, -12.62, 15.05], [-10.37, -7.99, 15.7], [-4.14, -7.79, 15.75], [-10.39, -9.76, 16.48], [-4.12, -11.97, 17.19], [-10.37, -11.67, 16.9], [-10.43, -7.17, 17.67], [-4.15, -7.13, 18.3], [-10.22, -9.01, 18.57], [-4.1, -9.11, 18.69], [-4.24, -11.1, 19.35], [-10.39, -11.05, 18.87], [-6.13, -8.21, 33.65], [-3.69, -8.23, 33.75], [-8.29, -6.42, 33.07], [-3.29, -6.46, 32.34], [-7.2, -10.28, 32.48], [-9.82, -8.32, 32.01], [-4.77, -8.54, 31.26], [-7.29, -7.83, 31.32], [-9.73, -5.91, 30.89], [-8.68, -9.89, 30.24], [-4.81, -6.18, 30.12], [-2.95, -7.86, 29.57], [-6.15, -8.08, 29.02], [-8.71, -7.41, 29.03], [-4.33, -9.85, 28.45], [-7.59, -10.1, 27.88], [-10.12, -9.35, 27.84], [-4.33, -7.45, 27.35], [-10.14, -7.05, 26.74], [-7.65, -7.74, 26.66], [-5.81, -9.43, 26.08], [-9.0, -9.65, 25.56], [-3.26, -8.98, 25.51], [-5.8, -7.03, 24.96], [-9.06, -7.3, 24.34], [-3.3, -6.54, 24.31], [-7.18, -9.02, 23.81], [-4.73, -8.61, 23.22], [-10.49, -9.31, 23.11], [-7.28, -6.57, 22.55], [-10.49, -6.84, 21.95], [-4.7, -6.11, 22.04], [-8.63, -8.63, 21.35], [-3.73, -8.78, 20.84], [-6.17, -7.91, 20.92], [-8.67, -6.23, 20.43], [-4.75, -3.81, 33.65], [-2.31, -3.84, 33.75], [-6.91, -2.03, 33.07], [-1.91, -2.06, 32.34], [-5.82, -5.89, 32.48], [-8.43, -3.92, 32.01], [-3.39, -4.15, 31.26], [-5.91, -3.44, 31.32], [-8.35, -1.51, 30.89], [-7.29, -5.49, 30.24], [-3.43, -1.79, 30.12], [-1.57, -3.46, 29.57], [-4.77, -3.69, 29.02], [-7.33, -3.02, 29.03], [-2.95, -5.46, 28.45], [-6.21, -5.71, 27.88], [-8.74, -4.95, 27.84], [-2.95, -3.06, 27.35], [-8.75, -2.65, 26.74], [-6.27, -3.35, 26.66], [-4.43, -5.03, 26.08], [-7.62, -5.28, 25.56], [-1.87, -4.6, 25.55], [-4.41, -2.62, 24.99], [-7.68, -2.9, 24.37], [-1.9, -2.12, 24.36], [-5.8, -4.63, 23.87], [-3.33, -4.23, 23.31], [-9.15, -4.92, 23.17], [-5.88, -2.13, 22.64], [-9.12, -2.43, 21.99], [-3.32, -1.81, 22.15], [-7.29, -4.18, 21.54], [-2.29, -4.41, 20.95], [-4.82, -3.62, 21.15], [-7.3, -1.71, 20.57], [-7.51, -12.6, 33.65], [-5.07, -12.63, 33.75], [-9.67, -10.82, 33.07], [-4.68, -10.85, 32.34], [-4.44, -1.49, 32.48], [-11.2, -12.71, 32.01], [-6.15, -12.94, 31.26], [-8.67, -12.23, 31.32], [-11.11, -10.3, 30.89], [-5.91, -1.1, 30.24], [-6.19, -10.58, 30.12], [-4.33, -12.25, 29.57], [-7.53, -12.48, 29.02], [-10.09, -11.81, 29.03], [-1.57, -1.06, 28.45], [-4.83, -1.32, 27.88], [-7.36, -0.56, 27.84], [-5.71, -11.84, 27.35], [-11.52, -11.44, 26.74], [-9.03, -12.13, 26.66], [-3.04, -0.64, 26.08], [-6.25, -0.86, 25.57], [-0.5, -0.18, 25.54], [-7.19, -11.4, 24.97], [-10.46, -11.66, 24.35], [-4.72, -10.91, 24.31], [-4.41, -0.21, 23.85], [-6.13, -12.98, 23.23], [-7.76, -0.49, 23.17], [-8.6, -11.01, 22.61], [-11.93, -11.22, 22.03], [-6.13, -10.53, 21.95], [-9.96, -12.99, 21.5], [-0.87, -0.02, 20.94], [-3.42, -0.0, 20.34], [-10.11, -10.56, 20.63]], "largest_force_eV_per_A": 0.073}, "run_times": ["structure search with the learned potential PET-MAD and D3 (252 atoms): 1,438 s on 16 vCPUs (AMD EPYC).", "r²SCAN+rVV10 relaxation of a slab in our DFT code, 7 runs (108 to 252 atoms): 107 to 2,424 s each on 16 vCPUs (AMD EPYC).", "r²SCAN+rVV10 single point of a slab in our DFT code, 3 runs (252 atoms): 329 to 521 s each on 60 vCPUs (AMD EPYC, Intel Xeon).", "r²SCAN+rVV10 single point of a slab in our DFT code, 4 runs (108 to 144 atoms): 107 to 168 s each on 16 vCPUs (AMD EPYC)."]}